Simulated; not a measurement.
{"material": "amorphous P₀.₉Al₀.₁O₂.₄ on GaN", "family": "amorphous insulators on GaN and silicon carbide", "design": {"channel": "GaN", "host": "P", "guest": "Al", "share": 0.1, "nitrogen": 0}, "what": "one cell of amorphous P₀.₉Al₀.₁O₂.₄", "formula": "Al3O77P29", "method": "Quenched from the melt with the learned potential PET-MAD, which also gave the vibrations, and relaxed with its cell in r²SCAN (our DFT code). The gap with vibrations is from one snapshot, so its difference from the gap at rest is noisy. A gap is at Γ. It passes over one filled level for every 20 anions, and up to as many empty ones that are spread over fewer than ten atoms. The optical permittivity is from r²SCAN in VASP.", "check_against_measurements": {"summary": "Barriers for holes were compared with 18 photoemission values from three groups, mostly of simple oxides on GaN. A change of insulator within one group's values was 0.63 eV off, against 1.03 eV for predicting no change, but among the metal oxides alone it was hardly better than predicting no change. Barriers for electrons failed the same check (1.6 eV off, no better than no change), and oxynitrides, the interface's own dipole and the other properties are unchecked.", "properties": {"barrier for holes": {"bar": "missed, with an error in a change of 0.63 eV, where 0.5 was allowed and predicting no change gives 1.03", "least_change_taken_as_resolved": "0.65 eV"}}, "failed": {"barrier for electrons": "an error in a change of 1.63 eV, against a bar of 0.50 and 1.60 for predicting no change"}}, "known_limit": "Against 12 measured cases on GaN and SiC, ten of this method's conduction edges were within about 0.8 eV, as often high as low. MgO's was about 3 eV too low, and that of an oxide of Al and Ti 1.5 eV too high. So a change in the barrier for electrons between insulators was no better than predicting none.", "caveats": ["By our own rule, a cell is partly crystallised if its cations' strongest Bragg peak is over half a perfect crystal's. Glassy ones have 0.15 to 0.4 of it, and some lie between.", "The hybrid's gaps of these glasses can miss those of real films by about 2 eV either way. Silica's is 9.9 eV against a measured 8.9 (Afanas'ev and Stesmans, 2000), and MgO's barriers on GaN are 2.3 eV for holes and 0.1 for electrons, against a measured 1.2 and 2.8 (Supardan and colleagues, 2019)."], "quench_ps": 13.8, "partly_crystallised": false, "density_g_cm3": 1.839, "optical_permittivity_zz": 1.935, "gap_ev": {"r2scan": 4.966, "hse06": 6.123, "dielectric_dependent_pbe0": 9.813, "dielectric_dependent_pbe0_with_vibrations": 9.747}, "cations": {"Al": {"anions_around": 5.333, "median_bond_angstrom": 1.891}, "P": {"anions_around": 4.0, "median_bond_angstrom": 1.569}}, "largest_force_left_ev_angstrom": 0.034, "structure_from_learned_potential": {"lattice_angstrom": [[12.801, 0.0, 0.0], [0.0, 12.801, 0.0], [0.0, 0.0, 12.801]], "sites_fractional": [["O", 0.192, 0.0026, 0.3575], ["O", 0.034, 0.2866, 0.5043], ["O", 0.3441, 0.2766, 0.7489], ["P", 0.5542, 0.1005, 0.7137], ["P", 0.4387, 0.3021, 0.3834], ["O", 0.1397, 0.2544, 0.2804], ["O", 0.6566, 0.0727, 0.6407], ["P", 0.5545, 0.5088, 0.1432], ["P", 0.2783, 0.5818, 0.0475], ["O", 0.8172, 0.9507, 0.6682], ["P", 0.5192, 0.533, 0.7134], ["O", 0.4077, 0.7716, 0.0979], ["O", 0.4114, 0.7224, 0.2952], ["P", 0.0277, 0.0384, 0.9106], ["P", 0.1085, 0.0226, 0.4478], ["P", 0.7745, 0.0506, 0.6391], ["O", 0.298, 0.9224, 0.7914], ["O", 0.2092, 0.7413, 0.7943], ["P", 0.2004, 0.1874, 0.9271], ["O", 0.4577, 0.0069, 0.9543], ["O", 0.1971, 0.0621, 0.6937], ["O", 0.5563, 0.3374, 0.353], ["O", 0.2437, 0.6969, 0.0192], ["P", 0.6331, 0.1793, 0.1071], ["O", 0.6048, 0.5887, 0.6655], ["O", 0.2644, 0.0908, 0.8796], ["Al", 0.3365, 0.7069, 0.4261], ["O", 0.373, 0.7851, 0.9031], ["O", 0.3785, 0.5697, 0.9766], ["O", 0.6585, 0.3881, 0.5255], ["O", 0.2598, 0.8945, 0.032], ["O", 0.1989, 0.5027, 0.0474], ["O", 0.7972, 0.2341, 0.927], ["O", 0.8053, 0.1398, 0.3328], ["P", 0.1511, 0.3657, 0.2882], ["O", 0.9322, 0.3834, 0.3753], ["O", 0.6533, 0.3672, 0.878], ["O", 0.2504, 0.2433, 0.0106], ["O", 0.8794, 0.4914, 0.2196], ["P", 0.3058, 0.7996, 0.7958], ["O", 0.5006, 0.4176, 0.7145], ["O", 0.4367, 0.3947, 0.9074], ["O", 0.9086, 0.4305, 0.5731], ["O", 0.8263, 0.1511, 0.6933], ["P", 0.2352, 0.3197, 0.7455], ["O", 0.1821, 0.4118, 0.4078], ["O", 0.0903, 0.1353, 0.9559], ["O", 0.0632, 0.4389, 0.2469], ["O", 0.2909, 0.5801, 0.3798], ["P", 0.5264, 0.0931, 0.926], ["O", 0.5587, 0.5136, 0.0173], ["O", 0.5517, 0.2195, 0.7092], ["Al", 0.7803, 0.4217, 0.1526], ["O", 0.5099, 0.5685, 0.8395], ["O", 0.3851, 0.4154, 0.4091], ["P", 0.9284, 0.3542, 0.4935], ["O", 0.179, 0.2683, 0.634], ["O", 0.9849, 0.5781, 0.3683], ["O", 0.6661, 0.4984, 0.1778], ["O", 0.1157, 0.9711, 0.8514], ["O", 0.9967, 0.0232, 0.4318], ["O", 0.3876, 0.7731, 0.7059], ["P", 0.2627, 0.9243, 0.4339], ["O", 0.938, 0.1783, 0.1902], ["O", 0.3645, 0.9634, 0.4642], ["O", 0.9639, 0.9808, 0.9823], ["O", 0.4821, 0.2009, 0.9024], ["O", 0.4701, 0.4446, 0.1843], ["P", 0.8288, 0.1956, 0.2128], ["P", 0.9376, 0.1792, 0.7398], ["P", 0.3166, 0.7995, 0.0134], ["P", 0.3778, 0.6856, 0.6147], ["O", 0.1483, 0.1337, 0.4988], ["O", 0.0124, 0.1471, 0.6386], ["P", 0.0957, 0.2089, 0.5764], ["O", 0.4844, 0.2721, 0.4987], ["O", 0.8437, 0.2602, 0.4901], ["P", 0.4194, 0.6859, 0.1861], ["O", 0.1655, 0.9373, 0.5187], ["P", 0.4721, 0.5011, 0.9317], ["O", 0.785, 0.3058, 0.23], ["O", 0.2108, 0.4301, 0.7443], ["O", 0.5572, 0.1773, 0.1913], ["P", 0.2843, 0.4661, 0.3643], ["O", 0.6621, 0.2018, 0.4516], ["O", 0.5271, 0.6342, 0.1643], ["P", 0.2178, 0.0146, 0.794], ["O", 0.2553, 0.8128, 0.3928], ["O", 0.9545, 0.2871, 0.7663], ["O", 0.3721, 0.2325, 0.3275], ["O", 0.2718, 0.6828, 0.5638], ["O", 0.1665, 0.2525, 0.827], ["O", 0.7926, 0.4106, 0.0184], ["O", 0.4471, 0.7099, 0.5195], ["P", 0.9604, 0.488, 0.305], ["O", 0.2588, 0.4249, 0.2502], ["O", 0.6187, 0.1059, 0.0105], ["O", 0.3299, 0.6051, 0.1612], ["P", 0.6007, 0.3101, 0.4689], ["P", 0.7795, 0.1701, 0.4432], ["Al", 0.4809, 0.3016, 0.8004], ["O", 0.4062, 0.582, 0.6725], ["O", 0.9625, 0.0861, 0.8138], ["O", 0.4646, 0.0404, 0.6784], ["O", 0.7471, 0.1349, 0.145], ["O", 0.6547, 0.2901, 0.0606], ["O", 0.7958, 0.075, 0.5139], ["O", 0.5997, 0.0677, 0.825], ["P", 0.7314, 0.3249, 0.9542]]}, "structure_after_r2scan": {"lattice_angstrom": [[12.825, 0.374, -0.222], [0.374, 12.585, -0.644], [-0.222, -0.644, 12.414]], "sites_fractional": [["O", 0.2017, 0.9937, 0.3631], ["O", 0.0452, 0.3092, 0.5109], ["O", 0.356, 0.2578, 0.7531], ["P", 0.5737, 0.0741, 0.6766], ["P", 0.4503, 0.2988, 0.3766], ["O", 0.1577, 0.2455, 0.2841], ["O", 0.688, 0.0485, 0.6175], ["P", 0.5428, 0.5204, 0.1593], ["P", 0.2545, 0.6045, 0.0638], ["O", 0.8744, 0.9604, 0.6445], ["P", 0.5056, 0.5141, 0.7225], ["O", 0.3977, 0.7896, 0.1223], ["O", 0.3952, 0.7557, 0.322], ["P", 0.03, 0.0652, 0.914], ["P", 0.1073, 0.051, 0.4311], ["P", 0.8065, 0.0499, 0.6187], ["O", 0.2971, 0.9212, 0.7961], ["O", 0.2028, 0.7484, 0.8048], ["P", 0.2059, 0.2059, 0.9493], ["O", 0.4697, 0.9757, 0.9186], ["O", 0.201, 0.0685, 0.7027], ["O", 0.5647, 0.3302, 0.3445], ["O", 0.2298, 0.7237, 0.0374], ["P", 0.647, 0.1458, 0.0869], ["O", 0.5945, 0.5698, 0.6946], ["O", 0.2682, 0.0994, 0.8993], ["Al", 0.3212, 0.7266, 0.4438], ["O", 0.3642, 0.7903, 0.9252], ["O", 0.3445, 0.5635, 0.9849], ["O", 0.6692, 0.3967, 0.5235], ["O", 0.2545, 0.9239, 0.0552], ["O", 0.1664, 0.5409, 0.0701], ["O", 0.7821, 0.2119, 0.8995], ["O", 0.8143, 0.1386, 0.3101], ["P", 0.1614, 0.3593, 0.2846], ["O", 0.9367, 0.3858, 0.3681], ["O", 0.6232, 0.34, 0.869], ["O", 0.2519, 0.2597, 0.0457], ["O", 0.8805, 0.4813, 0.2074], ["P", 0.3018, 0.7977, 0.8107], ["O", 0.4942, 0.3965, 0.7141], ["O", 0.4287, 0.3808, 0.9199], ["O", 0.8997, 0.4503, 0.5711], ["O", 0.8333, 0.1645, 0.6801], ["P", 0.257, 0.325, 0.7682], ["O", 0.191, 0.4242, 0.406], ["O", 0.0921, 0.1648, 0.9644], ["O", 0.0656, 0.4228, 0.2371], ["O", 0.3009, 0.5862, 0.3774], ["P", 0.5378, 0.0587, 0.8968], ["O", 0.5331, 0.5222, 0.0306], ["O", 0.5659, 0.1945, 0.6968], ["Al", 0.769, 0.4203, 0.1503], ["O", 0.4744, 0.5578, 0.8494], ["O", 0.3916, 0.4144, 0.4085], ["P", 0.9318, 0.3675, 0.4893], ["O", 0.1814, 0.2917, 0.6544], ["O", 0.9886, 0.5802, 0.3621], ["O", 0.6575, 0.5056, 0.1863], ["O", 0.1185, 0.9861, 0.8571], ["O", 0.0089, 0.0874, 0.3841], ["O", 0.3891, 0.7529, 0.7296], ["P", 0.2093, 0.8917, 0.4365], ["O", 0.9456, 0.1987, 0.1788], ["O", 0.3096, 0.8779, 0.4995], ["O", 0.9648, 0.0167, 0.984], ["O", 0.495, 0.1724, 0.8901], ["O", 0.4651, 0.4582, 0.2023], ["P", 0.8353, 0.1978, 0.1975], ["P", 0.9355, 0.2025, 0.7441], ["P", 0.306, 0.8195, 0.0353], ["P", 0.3737, 0.6716, 0.6214], ["O", 0.1604, 0.1449, 0.5087], ["O", 0.018, 0.1755, 0.6412], ["P", 0.1018, 0.2314, 0.5866], ["O", 0.5014, 0.2759, 0.4944], ["O", 0.8614, 0.2639, 0.479], ["P", 0.4071, 0.7075, 0.2098], ["O", 0.1107, 0.9501, 0.5016], ["P", 0.4445, 0.4952, 0.9422], ["O", 0.7714, 0.3042, 0.2209], ["O", 0.2497, 0.4408, 0.7842], ["O", 0.583, 0.1392, 0.1795], ["P", 0.2912, 0.4706, 0.3606], ["O", 0.6807, 0.2008, 0.4464], ["O", 0.5161, 0.6488, 0.1935], ["P", 0.2203, 0.0218, 0.8037], ["O", 0.1914, 0.7841, 0.3771], ["O", 0.9407, 0.3129, 0.7853], ["O", 0.3876, 0.2223, 0.315], ["O", 0.2643, 0.6836, 0.5736], ["O", 0.1833, 0.2723, 0.8489], ["O", 0.7616, 0.3929, 0.0114], ["O", 0.4413, 0.697, 0.5314], ["P", 0.9642, 0.4833, 0.296], ["O", 0.2628, 0.4158, 0.2427], ["O", 0.6345, 0.0626, 0.9856], ["O", 0.32, 0.6272, 0.1764], ["P", 0.6135, 0.3129, 0.464], ["P", 0.7987, 0.1703, 0.4287], ["Al", 0.5006, 0.2841, 0.8037], ["O", 0.3982, 0.5594, 0.6617], ["O", 0.971, 0.1082, 0.81], ["O", 0.4964, 0.0161, 0.6102], ["O", 0.7705, 0.1233, 0.1149], ["O", 0.6412, 0.2582, 0.0428], ["O", 0.8241, 0.0737, 0.4918], ["O", 0.6043, 0.0272, 0.7892], ["P", 0.7091, 0.2987, 0.943]]}, "run_times": ["r²SCAN and HSE06 on the channel's crystal in our DFT code (4 atoms): 11 s on 16 vCPUs (Intel Xeon).", "melt, quench and vibrations of the glass with PET-MAD, 6 runs (109 atoms): 1,980 to 2,245 s each on 4 vCPUs (AMD EPYC).", "r²SCAN relaxation of the glass in our DFT code, 6 runs (109 atoms): 402 to 866 s each on 16 vCPUs (AMD EPYC, Intel Xeon).", "levels of the glass in our DFT code, once with HSE06 and twice with dielectric-dependent PBE0, 6 runs (109 atoms): 242 to 1,075 s each on 16 vCPUs (AMD EPYC, Intel Xeon).", "melt and quench of the insulator on the channel with PET-MAD, 10 runs (293 atoms): 911 to 1,901 s each on 16 vCPUs (AMD EPYC, Intel Xeon).", "r²SCAN relaxation of the stack in our DFT code, 10 runs (383 atoms): 719 to 1,563 s each on 16 vCPUs (AMD EPYC, Intel Xeon)."]}